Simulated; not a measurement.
{"formula": "YSi2", "space_group": "I4_1/amd", "property": "dilute substitutional solute", "of": {"solute": "Rh"}, "method": {"name": "r²SCAN supercell, relaxed in a fixed cell and corrected for its strain", "program": "dft", "known_error": "In pure non-magnetic metals, plain r²SCAN missed 22 measured heats of solution by 0.13 eV on average and up to 0.5, 32 changes of volume by 0.6 Å³ and up to 3.8, with transition metals' the worst, and 18 bindings with a vacancy by 0.07 eV and up to 0.2, and all three heats at saturation were 0.3 to 0.7 eV too high; no compound was checked."}, "notes": ["One atom of Rh took the place of one of Si or Y in a supercell of 54 atoms that repeats every 11.1 Å, and the atoms were relaxed in the fixed cell. Each of two unlike sites was calculated.", "No site between the atoms was calculated. Each relaxation kept its starting symmetry, so a lower form with less would have been missed. Zero-point motion and the entropy of vibrations are left out.", "Only the kinds of vacancy beside the solute were calculated, and the host's commonest may be another."], "caution": "The crystal's structure or ground state is in some doubt; see the notes after the results.", "values": {"replaces": "Si", "heat_of_solution_from_its_element_eV": -3.08, "chemical_potential_of_the_replaced_atom_for_that_heat_from_its_element_eV": 0.0, "heat_of_solution_at_saturation_eV": -0.92, "change_of_volume_Å3_per_solute_atom": -3.9, "strongest_binding_with_a_neighbouring_vacancy_eV": -0.34, "that_vacancy_is_of": "Si"}, "structure": {"origin_choice": 2, "cell": {"a": 4.01, "c": 14.324}, "sites": [["Y", "4a", 0, 0.75, 0.125], ["Si", "8e", 0, 0.25, 0.2922]], "relaxed_in": "r²SCAN", "starting_structure": "a calculated one from the Materials Project"}, "ground_state": {"method": "r²SCAN", "program": "dft", "energy_above_hull_meV_per_atom": 78, "magnetic_order": "none"}, "notes_on_the_results": {"notes": ["Its heat of solution on Si is −3.08 eV, counted from fcc Rh (space group Fm-3m), so dissolving it gives off heat. That is for the growth of the host that favours the solute most, with a chemical potential, counted from the element at 0 K, of 0.00 eV for Si, in equilibrium with solid Y₃Si₅ from our own calculations. It would be 2.10 eV on Y, in the growth that favours each. At saturation the heat on Si is −0.92 eV, with chemical potentials, counted from the elements at 0 K, of −2.16 eV for Rh and 0.00 eV for Si, in equilibrium with solid Y₃Si₅ from our own calculations and solid Y₅Rh₄Si₁₄ (structure by analogy). That heat depends on how stable solid Y₃Si₅ and solid Y₅Rh₄Si₁₄ really are, for which only a predicted structure was used. With little or no cost even then, it may dissolve far beyond the dilute limit, or form a compound that isn't listed. The host lies 78 meV per atom above its competing phases, which set the chemical potentials. Its own atoms' are on average that much higher, and one element's may be several times that, which would shift the heats.", "Relaxing moves the nearest atoms: 3 Si by 0.07 Å inwards on average. By the cell's stress and the host's bulk modulus, each atom of Rh would shrink the crystal by 3.9 Å³, or 20% of a mean atom's volume. The Rh has next to no moment.", "Its binding energy with a vacancy of Si at 2.34 Å is −0.34 eV, so they repel. There the Rh, which is on Si, moves 0.02 Å towards the empty site. With other neighbours it is −1.03 eV for Si at 2.37 Å. Each is counted from the solute and the vacancy in cells of their own, with every cell corrected for its strain.", "The remaining notes are on the crystal's structure and ground state.", "Learned potentials relaxed some other structures of this formula and put them higher, and DFT didn't calculate them, so one may still be lower."]}, "run_times": {"this_property": ["Choice of a supercell: 2 s on 16 vCPUs (Intel Xeon).", "r²SCAN single point, 3 runs (6 atoms, 1,152 k-points): 6 to 14 s each on 4 vCPUs, summing to 32 s.", "r²SCAN single point, 9 runs: from 32 s (53 atoms, 16 k-points, spin-polarised) to 1.7 min (53 atoms, 128 k-points) on 16 vCPUs (AMD EPYC), summing to 9.0 min.", "r²SCAN relaxation in a fixed cell, 10 runs (16 k-points): from 20 s (54 atoms, 4 steps) to 87 s (53 atoms, 13 steps) on 16 vCPUs (AMD EPYC), summing to 5.8 min.", "Together these used 4.0 vCPU-hours.", "Its runs, timed or not, include those on the perfect crystal, but not any shared ones behind its elements' energies and its competing phases."]}}